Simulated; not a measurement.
{"formula": "ScFe2Si2", "space_group": "Pbcm", "property": "relaxed structure and formation energy", "method": {"name": "r²SCAN", "program": "dft", "known_error": "On alloys and other crystals with few anions or none in our tests, it missed measured formation enthalpies by 0.05 eV per atom and volumes by 1.5% on average."}, "notes": ["A learned potential took the relaxation's first steps, and DFT finished it. No distortion of lower symmetry was looked for, except any that an order of spins or orbitals brings, so the crystal may be unstable against one.", "The hull is built from a list of measured and predicted phases of these elements, in the same method. Most of those were relaxed by a learned potential and then loosely by DFT, which in a few left the potential's cell as it was.", "In our tests the cohesive energies of 22 transition metals missed by 0.4 eV per atom on average, and a compound carries its elements' errors in proportion.", "A label such as Fe1 counts that element's sites, in the structure's order.", "The formation energy is relative to hcp Sc (ferromagnetic in r²SCAN, unlike the real metal; the moments lower it by about 40 meV per atom), ferromagnetic bcc Fe and diamond Si.", "r²SCAN puts the magnetic metals Cr, Fe and Co too low in energy beside many of their compounds, so one that has been made can seem unstable, most of all where that element is among its competing phases. In our tests, the formation energies of CoSb, Co₂P, Zr₂Co, HfCo₂, FeGe, FeSi and Cr₃Si lay about 0.1 to 0.2 eV per atom above measured ones, but those of Pt's alloys with Cr or Fe (CrPt₃, FePt, FePt₃ and Fe₃Pt) lay about as far below.", "r²SCAN can choose the wrong magnetic order, or give one to a crystal that really has none."], "caution": "Some of these results are doubtful; see the notes after them.", "values": {"formation_energy_eV_per_atom": -0.567, "energy_above_hull_meV_per_atom": 0, "cohesive_energy_eV_per_atom": 5.11, "band_gap_eV": 0.23, "gap_is_direct": false, "least_direct_gap_eV": 0.35, "density_g_per_cm3": 5.37, "volume_Å3_per_atom": 13.16, "magnetic_order": "antiferromagnetic", "kind_of_order_is_decided_in_this_method": true, "net_moment_μB_per_formula_unit": 0.0, "dimensions_of_bonding": 3, "is_polar": false, "nearest_neighbours_Å": {"Fe–Si": 2.26, "Sc–Si": 2.73}, "neighbours": {"Sc": "8 Si at 2.73 to 3.11 Å, 8 Fe at 2.75 to 3.22 Å and 2 Sc at 3.32 Å", "Fe1": "5 Si (2 at 2.41, 2 at 2.47 and 1 at 2.50 Å), 2 Fe at 2.49 Å and 4 Sc (2 at 2.93 and 2 at 3.22 Å) [2 more Fe at 3.01 Å]", "Fe2": "5 Si (1 at 2.26, 2 at 2.28 and 2 at 2.43 Å) and 4 Sc (2 at 2.75, 1 at 2.79 and 1 at 2.95 Å)", "Si1": "5 Fe (2 at 2.28, 2 at 2.43 and 1 at 2.50 Å), 2 Si at 2.49 Å and 4 Sc (2 at 2.76 and 2 at 3.11 Å)", "Si2": "5 Fe (1 at 2.26, 2 at 2.41 and 2 at 2.47 Å) and 4 Sc (1 at 2.73 and 3 at 2.81 Å)"}, "lowest_mixture_of_other_formulas": [{"formula": "ScFe3Si2", "space_group": "P6/mmm", "share_of_atoms": 0.6, "formation_energy_eV_per_atom": -0.468, "structure_is_from": "Alexandria"}, {"formula": "Sc2Fe3Si5", "space_group": "P4/mnc", "share_of_atoms": 0.333, "formation_energy_eV_per_atom": -0.549, "structure_is_from": "the Materials Project"}, {"formula": "ScSi", "space_group": "Cmcm", "share_of_atoms": 0.067, "formation_energy_eV_per_atom": -0.87, "structure_is_from": "the Materials Project"}], "energy_above_that_mixture_meV_per_atom": -45}, "measured": ["Measured at an unlisted temperature: a = 7.500 Å, b = 7.138 Å and c = 5.022 Å (Kotur et al., Zeitschrift für Kristallographie - New Crystal Structures 212, 289, 1997; COD 8104171). The relaxed volume is 2.1% smaller. In the measured cell, the relaxed fractional coordinates put every atom within 0.03 Å of its measured place.", "Measured: volume 13.44 Å³/atom (diffraction)."], "structure": {"cell": {"a": 7.457, "b": 7.073, "c": 4.99}, "sites": [["Sc", "4d", 0.2458, 0.0954, 0.25], ["Fe", "4c", 0.6154, 0.25, 0], ["Fe", "4d", 0.1139, 0.4883, 0.25], ["Si", "4c", 0.9501, 0.25, 0], ["Si", "4d", 0.4148, 0.4498, 0.25]], "relaxed_in": "r²SCAN", "before_relaxation": {"source": "a measured one from the Crystallography Open Database", "space_group": "Pbcm", "cell": {"a": 7.5, "b": 7.138, "c": 5.022}, "sites": [["Sc", "4d", 0.2489, 0.0972, 0.25], ["Fe", "4c", 0.6176, 0.25, 0], ["Fe", "4d", 0.1157, 0.4885, 0.25], ["Si", "4c", 0.9521, 0.25, 0], ["Si", "4d", 0.4168, 0.45, 0.25]]}}, "notes_on_the_results": {"notes": ["Learned potentials relaxed some other structures of this formula and put them higher, and DFT didn't calculate them. The nearest is in space group I4/mmm, and is estimated to lie about 60 meV per atom higher.", "The relaxed crystal is itself among the listed phases, one from the Materials Project, and the Materials Project or the COD lists a sample in its space group.", "The band gap is indirect, from the zone-boundary point k = (0, 0.5, 0.5) to a point near k = (0.5, 0, 0.39). The least direct gap lies at a point near k = (0.14, 0.38, 0.5). Here k is in the reciprocal axes of the conventional cell.", "Calculated moments can open a gap as narrow as this crystal's in one that is really a metal, as r²SCAN's do in TaSe₂, though a real gap may also be wider."]}, "run_times": {"relaxation_and_ground_state": ["r²SCAN single point, 2 runs (20 atoms, 54 k-points, spin-polarised): 65 s to 2.3 min each on 4 vCPUs (AMD EPYC).", "r²SCAN single point, 46 runs: from 5 s (20 atoms, 200 k-points, light settings) to 11 min (40 atoms, 100 k-points, spin-polarised, light settings) on 16 vCPUs, summing to 86 min.", "r²SCAN single point, 8 runs (20 atoms, 200 k-points, spin-polarised, light settings): 4.6 to 9.0 min each on 32 vCPUs, summing to 54 min.", "r²SCAN relaxation, with its SCF unconverged (20 atoms, 144 k-points, spin-polarised): 2.7 min on 16 vCPUs (Intel Xeon).", "r²SCAN relaxation, 5 runs (20 atoms, spin-polarised): from 1.8 min (144 k-points, 7 steps) to 7.9 min (144 k-points, 10 steps) on 16 vCPUs, summing to 24 min.", "r²SCAN single point, with its SCF unconverged, 7 runs (20 atoms, 200 k-points, spin-polarised, light settings): 3.8 to 11 min each on 16 vCPUs (AMD EPYC), summing to 45 min.", "r²SCAN single point with band energies, 3 runs (20 atoms, 144 k-points, spin-polarised): from 82 s (bands at 48 k-points) to 1.7 min (bands at 111 k-points) on 16 vCPUs (AMD EPYC), summing to 4.4 min.", "Together these used 73 vCPU-hours."]}}